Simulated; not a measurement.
{"formula": "CuAtO3(OH)", "space_group": "Pnma", "property": "electric field gradients and quadrupole couplings", "method": {"name": "r²SCAN+U (U = 3 eV on Cu)", "program": "dft", "known_error": "In our tests on 74 crystals, none a known magnet or with a U, 83 quadrupole couplings lay typically 10% from the measured ones, but small ones can be far off, and in four salts with nearly degenerate d orbitals Fe's Mössbauer splittings were mostly 1.6 to 3 times too large."}, "notes": ["The gradients are for atoms at rest. Vzz is the tensor's principal value of largest size. A coupling is the size of eQVzz/h, for the isotope's tabulated quadrupole moment Q (Stone, IAEA, INDC(NDS)-0833, 2021). A site's number counts its element's sites in the structure's order.", "Spin–orbit coupling is left out, which can move the gradients at and beside At. In our tests it moved some heavy elements' by next to nothing, and Bi's in Bi₂Se₃ by over half.", "We haven't compared a gradient at At with measurement, so the known error doesn't cover it.", "The gradients are those of the magnetic state, whose order, uneven filling of the orbitals or slight distortion can give a site a gradient or an asymmetry that the structure's symmetry forbids. Where it makes a site's atoms differ, the largest is given. An NQR line leaves out the hyperfine field of that order, which would split it.", "Our tests had no ²H. Where water or a CH₃, NH₃ or NH₄ group turns, a measured coupling is an average, and can be far smaller.", "The remaining notes are on the crystal's structure and ground state.", "Nearly all the compounds of At from which the hull is built are copies of like elements' compounds, so a missing competing phase is likelier than usual.", "Spin–orbit coupling, left out unless a result names it, is strong in At. In our r²SCAN tests it raised four astatides' formation energies by 0.2 eV per At atom, lowered KAtF₄'s by as much, and narrowed the astatides' gaps by up to 0.9 eV.", "In our tests on ten oxides and oxychlorides of divalent Cu, the gap in r²SCAN with a U missed measured ones by 0.4 eV on average, and was from 1.0 too narrow to 0.4 too wide.", "With spin–orbit coupling a gap in r²SCAN+U is usually too narrow, so it needn't be nearer the real one than the gap without.", "r²SCAN+U can choose the wrong magnetic order, or give one to a crystal that really has none."], "caution": "Some of these results are doubtful; see the notes after them.", "structure": {"cell": {"a": 11.003, "b": 6.579, "c": 4.594}, "sites": [["Cu", "4a", 0, 0, 0], ["At", "4c", 0.2518, 0.25, 0.0533], ["O", "4c", 0.0363, 0.25, 0.2129], ["O", "4c", 0.3955, 0.25, 0.8142], ["O", "8d", 0.1624, 0.0381, 0.8164], ["H", "4c", 0.5057, 0.25, 0.0851]], "relaxed_in": "r²SCAN+U (U = 3 eV on Cu)", "starting_structure": "a guess, made by putting other elements into another crystal's structure, with its cell estimated from like compounds, by learned potentials and a fit to DFT's volumes"}, "values": {"sites": {"Cu": {"Vzz_1e21_V_per_m2": -16.6, "asymmetry": 0.12, "Vzz_axis": "at 87° to its shortest bond (to O)", "isotope": "63Cu", "quadrupole_coupling_size_MHz": 88.2, "highest_NQR_line_MHz": 44.2}, "At": {"Vzz_1e21_V_per_m2": -77.4, "asymmetry": 0.29}, "O1": {"Vzz_1e21_V_per_m2": 7.43, "asymmetry": 0.88, "isotope": "17O", "quadrupole_coupling_size_MHz": 4.6, "highest_NQR_line_MHz": 1.24}, "O2": {"Vzz_1e21_V_per_m2": 14.2, "asymmetry": 0.1, "isotope": "17O", "quadrupole_coupling_size_MHz": 8.8, "highest_NQR_line_MHz": 2.64}, "O3": {"Vzz_1e21_V_per_m2": 10.7, "asymmetry": 0.84, "isotope": "17O", "quadrupole_coupling_size_MHz": 6.65, "highest_NQR_line_MHz": 1.8}, "H": {"Vzz_1e21_V_per_m2": 3.19, "asymmetry": 0.03, "isotope": "2H", "quadrupole_coupling_size_MHz": 0.22, "highest_NQR_line_MHz": 0.167}}}, "ground_state": {"method": "r²SCAN+U", "program": "dft", "energy_above_hull_meV_per_atom": 0, "magnetic_order": "antiferromagnetic"}, "notes_on_the_results": {"notes": ["Among the atoms of Cu, Vzz lies along 4 different directions.", "By Löwdin's projections, Cu's d orbitals hold 9.25 electrons, and dxy + dx²−y² − (dxz + dyz)/2 − dz² is −0.67, with z along the axis of Vzz. These counts move charge from anions to cations, so they compare only between sites with like neighbours, and to about 0.03 electron. A positive imbalance makes Vzz more positive, but uneven p orbitals, which aren't counted, often outweigh it.", "Where the asymmetry is near 1, Vzz's sign and axis say little.", "The remaining notes are on the crystal's structure and ground state.", "The electrons with a U may settle in several states, and this is the lowest that a search found in this cell.", "The ground state's band edges weren't searched for again with spin–orbit coupling, so its gap with that may be too wide."]}, "run_times": {"this_property": ["r²SCAN+U single point with electric field gradients (28 atoms, 120 k-points, spin-polarised): 58 s on 16 vCPUs (Intel Xeon).", "r²SCAN+U single point (28 atoms, 120 k-points, spin-polarised): 2.4 min on 16 vCPUs (Intel Xeon).", "Together these used 54 vCPU-minutes."]}}